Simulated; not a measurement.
{"formula": "Na2Cu4S3", "space_group": "C2/m", "property": "point defect", "of": {"defect": "Cl on S's site", "site": ["S", "4i", 0.3355, 0, 0.8859]}, "method": {"name": "HSE06 supercell at one k-point, with the atoms held where r²SCAN left them after a search in PBEsol, and corrected for its size", "program": "VASP 6.6.1, with our DFT code for the band gap and the permittivities, our DFT code for the step to the valence-band top, and pydefect 0.10.1 for the correction", "known_error": "Twenty donors' levels were 0.13 eV from measured ones on average, but the eight deeper than 0.1 eV were 0.3 off and the worst 1.2. Any check of this hybrid's levels against measurement, here or in the notes, used r²SCAN's step from the supercell's highest filled level to the valence-band top. None was repeated with the hybrid's own step, which is used here. That step is calculated in our DFT code, and is taken to be the same in VASP."}, "notes": ["Charges from +1 to −1 were calculated, in a supercell of 54 atoms whose images lie 9.8 Å apart. There, at one mean-value k-point, away from Γ, VASP relaxed 13 defect structures with PBEsol, and then, with r²SCAN, the best at each charge that the defect held. A relaxation stops, often at its first step in the second functional, once it is predicted to gain under 4 meV more in the first or 8 meV in the second, and that gain is counted. One that runs out of steps may have up to 50 meV left. The size correction (after Kumagai and Oba) uses a static permittivity of 10.3 to 16.0 by axis, from our DFT code's perturbation theory with r²SCAN. That functional gives this crystal a direct gap of only 0.13 eV, so the permittivity is a rough one, from a coarse k-mesh that avoids the points of high symmetry. Of three sites it is on the one that is lowest at a charge of +1, by 0.09 and 0.55 eV in PBEsol. Its other charges were started only there, and on another site its levels may differ.", "Only the nearest neighbours are listed, so longer bonds may be left out.", "The remaining notes are on the crystal's structure and ground state.", "r²SCAN puts Cu's and Ag's filled d levels too high, so such a compound's gap is typically 0.6 to 1.1 eV too narrow, and can close."], "caution": "Some of these results are doubtful; see the notes after them.", "values": {"host_band_gap_eV": 0.78, "stable_charges": [1, 0, -1], "transition_levels": [{"charges": "+1/0", "above_valence_band_eV": null, "below_conduction_band_eV": null}, {"charges": "0/-1", "above_valence_band_eV": null, "below_conduction_band_eV": null}]}, "structure": {"cell": {"a": 15.959, "b": 3.798, "c": 10.198, "beta": 107.92}, "sites": [["Na", "4i", 0.1688, 0, 0.3423], ["Na", "4i", 0.3122, 0, 0.1573], ["Cu", "4i", 0.0896, 0, 0.0079], ["Cu", "4i", 0.0863, 0, 0.5869], ["Cu", "4i", 0.475, 0, 0.8676], ["Cu", "4i", 0.4843, 0, 0.6178], ["S", "4i", 0.0282, 0, 0.7722], ["S", "4i", 0.3355, 0, 0.8859], ["S", "4i", 0.3509, 0, 0.4554]], "relaxed_in": "r²SCAN", "starting_structure": "a measured one from the Crystallography Open Database"}, "ground_state": {"method": "r²SCAN", "program": "our DFT code", "energy_above_hull_meV_per_atom": 19, "magnetic_order": "none"}, "notes_on_the_results": {"notes": ["VASP then ran HSE06 on three of the defect's structures and on the perfect cell, with the atoms held. Those are the states that were stable in r²SCAN or might become so, and the hybrid hasn't tested any other charge. The valence-band top is the perfect cell's highest level, moved by HSE06's own step from its k-point to the true top, and the gap of 0.8 eV is HSE06's by our DFT code. The step from the perfect cell's highest filled level to the valence-band top is 0.18 eV, by two HSE06 runs in our DFT code on r²SCAN's structures: the perfect supercell at its one k-point, and the crystal's own cell on a k-mesh. Having only one k-point shifts that level, usually downwards through the exact exchange, and counting the step from it cancels that error.", "A carrier that is widely spread in r²SCAN isn't shown to be localised in the hybrid. In so small a cell its exchange with itself and the size correction then make its level too deep, so that isn't settled.", "As the Fermi level rises through the gap, the defect's charge goes from +1 to 0, then −1. (+1/0) isn't settled, and came out 0.47 eV above the valence-band top and 0.31 eV below the conduction-band bottom. (0/−1) isn't settled, and came out 0.48 eV above the valence-band top and 0.30 eV below the conduction-band bottom.", "Counting from the valence-band top, the study from r²SCAN's energies, in the same gap, has (+1/−1) unsettled at 0.50 eV.", "At a charge of +1, it has 3 Cu at 2.57 to 2.77 Å and 5 Na at 2.87 to 3.00 Å, where S had 3 Cu at 2.29 to 2.33 Å and 5 Na at 2.90 to 2.99 Å. At a charge of 0, with one unpaired electron and 56% of the atoms' spin on six Cu, one S and one Cl, it has 5 Na at 2.73 to 3.02 Å and 3 Cu at 2.83 to 2.96 Å, where S had 3 Cu at 2.29 to 2.33 Å and 5 Na at 2.90 to 2.99 Å, and lies 0.5 Å off the site. At a charge of −1, it has 5 Na at 2.66 to 3.06 Å and 3 Cu at 2.86 to 3.16 Å, where S had 3 Cu at 2.29 to 2.33 Å and 5 Na at 2.90 to 2.99 Å, and lies 0.7 Å off the site.", "Not every starting structure settled in the search for a distortion that traps an electron at a charge of +1, so a lower state at a charge of 0 may have been missed."]}, "run_times": {"this_property": ["Our DFT code, r²SCAN single point (18 atoms, 36 k-points): 15 s on 4 vCPUs (AMD EPYC).", "Our DFT code, HSE06 single point, 2 runs (18 atoms, 60 k-points): 3.0 to 3.8 min each on 16 vCPUs (AMD EPYC).", "Our DFT code, HSE06 single point with band energies (18 atoms, 60 k-points, bands at 5 k-points): 6.9 min on 16 vCPUs (AMD EPYC).", "Our DFT code, r²SCAN single point with band energies (18 atoms, 60 k-points, bands at 4 k-points): 18 s on 4 vCPUs (AMD EPYC).", "Our DFT code, r²SCAN DFPT permittivity and Born charges with their ground state (18 atoms, 36 k-points): 5.8 min on 16 vCPUs (AMD EPYC).", "Our DFT code, r²SCAN DFPT Γ-point phonons with their ground state (18 atoms, 36 k-points): 30 min on 16 vCPUs (AMD EPYC).", "pydefect, finite-size charge corrections, 14 runs: 2 to 3 s each on 4 vCPUs (AMD EPYC), summing to 35 s.", "Our DFT code, HSE06 single point of the perfect supercell for the step to the valence-band top (54 atoms, 1 k-point): 26 s on 16 vCPUs (Intel Xeon).", "Our DFT code, HSE06 single point with band edges for the step to the valence-band top (18 atoms, 84 k-points): 53 s on 16 vCPUs (Intel Xeon).", "Its runs, timed or not, include those on the perfect crystal, and the semilocal search for the defect's structures."]}}